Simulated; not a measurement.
{"property": "core-level binding energies and their shifts (XPS)", "surface": "bare Cu(111)", "species": "AlMe3 (trimethylaluminium), adsorbed whole. Its Al is bonded to 3 Cu of the surface; 1 of its C is bonded to 1 Cu of the surface.", "structure_from": "r²SCAN+rVV10 in our DFT code relaxed it, after a search with a learned potential. It's the lowest structure found in which the adsorbate stays whole, and its reactions, which may lead lower, weren't searched for. In that functional it lies at -1.10 eV from the clean slab and the free adsorbate.", "series": ["Core levels after adsorption of the methylaluminium chlorides on bare Cu(111), changing the number of Cl", "Core levels after adsorption of compounds of Al on bare Cu(111), changing the ligands", "Core levels after adsorption of the compounds MMe3 on bare Cu(111), changing the central atom M", "Core levels after adsorption of AlMe3 on the close-packed faces of bare metals, changing the metal", "Core levels after adsorption of AlMe3 on bare Cu, changing the face", "Core levels after adsorption of AlMe3 on the metals, nitrides and oxides that meet in selective deposition, changing the surface"], "slab": "The slab was cut from the bulk crystal, with 4 atomic layers. The lowest 2 are held at the bulk's places. Here its cell has 64 Cu, Al, 3 C and 9 H in all, on 0.88 nm², which makes 1.14 of the added species per nm².", "definition": "A binding energy is the energy that takes one electron out of that atom's core shell, with the other electrons relaxed and the nuclei held, as in the main line of an X-ray photoelectron spectrum (XPS). It counts from the Fermi level. For a shift from a gas, the clean face's work function is added. A shift is this line less the other, so that a positive one is a higher binding energy. Its initial-state part is the change in the depth of the shell's Kohn–Sham level without a hole, and its final-state part is the rest, which is negative where the hole is better screened. Satellites, multiplets and vibrations are left out.", "method": "Plane-wave PAW DFT in VASP 6.6.1, in r²SCAN, RPBE and PBEsol, all on that one structure, with a cutoff of 450 eV, real-space projectors, Gaussian smearing of 0.15 eV, a shifted 4×4 mesh, and the Coulomb kernel cut off across the vacuum. The PAW files are Cu, Al_GW, C and H. Each energy is the difference of two self-consistent total energies, with and without the hole (ΔSCF). The hole is spherical and has no spin, and the rest of the core is frozen. The runs have no spin. The electron goes to the Fermi level. Our own classical correction, for a charge and its mirror image with the calculated dipole, takes out the repulsion of the hole's periodic images. Charges are Bader's, from critic2, and count the hole's own. They're only a rough guide to a shift, since a hole makes its atom's basin swell, and the border between two atoms of one element moves easily. So a species' gain of Bader electrons overstates what the hole draws from the slab, most of all where its atom is bonded to the surface. A bond here is a distance within about 0.4 Å of the sum of two covalent radii.", "scale": "The calculation gives only differences, so each functional is made to match one measured line of each element, which no shift depends on: Al 2p3/2 at 72.7 eV from the Fermi level in aluminium (as given by Preobrajenski et al., 2021); C 1s at 290.84 eV in CH4 gas (as given by Wang and Chong, 2025); Cu 2p3/2 at 932.7 eV from the Fermi level in copper (as given by the X-Ray Data Booklet).", "known_errors": "Our lab check was on faces of metals, clean and with atoms or small molecules. r²SCAN missed 19 measured shifts of the substrate's own top atoms by 0.07 eV on average, or 20% of their mean size (RPBE by 0.06 eV and PBEsol by 0.06 eV), and by 0.1 at most, and had the right sign in 15 of the 15 of 0.2 eV or more. It missed 34 binding energies by 0.20 eV on average, or 0.05% (RPBE by 0.26 eV and PBEsol by 0.27 eV), and by 0.7 at most. In a change of those from one species or surface to another it missed by 0.29 eV, or 23% of the changes' mean size. That met our own marks. It had no case like this one, with such a species on this sort of substrate, so these values' errors may be larger. The scale of Al is set in a metallic crystal, and carries over to other materials less well. On such scales r²SCAN's binding energies of gases were off from measurements by -0.1 to +0.1 eV for Sn, -1.2 to -0.3 eV for Ti, -1.1 to -0.3 eV for Cr, +0.3 to +0.4 eV for Fe and +0.2 to +0.9 eV for Co (at most 0.3%), and no other element was tested. A distance between such a line and another element's has that error too, and shifts between like compounds should be surer. On the molecules by which we chose the PAW files, r²SCAN's shifts differed on average from those of all-electron PySCF, whose whole core relaxes, by 0.15 eV for Al (6%; 6 molecules; 0.09 eV in the final-state part alone), 0.05 eV for C (1%; 10 molecules; 0.03 eV in the final-state part alone) and 0.09 eV for Cu (16%; 3 molecules; 0.10 eV in the final-state part alone). In tests on Al, Cu or Ru, a line moved by 0.02 eV on average and 0.07 at most with the holes twice as far apart, at the same coverage (6 holes, in PBEsol); by 0.01 eV on average and 0.02 at most with a finer k-mesh (6 holes, in PBEsol); by 0.04 eV on average and 0.14 at most with a cutoff of 600 eV and exact projectors (6 holes, in r²SCAN). At the top of a tall species the holes' distance moved one by 0.11 eV. No thicker slab of a metal was tested. No shift of a surface species from a free molecule was checked against measurements, and such a one also has the error of the face's vacuum level. The lines are for this coverage, and include the field of the species in the other cells. In three PBEsol tests outside metals, a quarter of the coverage moved a line by 0.14 to 0.37 eV, or 14 to 27% of the species' change to the vacuum level. A line also depends on its structure: bonds 0.02 Å shorter moved one molecule's Hf 4f by 0.22 eV.", "substrate": {"about": "Its own lines are of a hole in a supercell of 64 atoms of the bulk crystal, at the slab's calculated lattice. The scales' crystals have lattices of their own, so even a pure metal's line can differ a little from the one that sets its scale.", "binding_energy_eV": {"Cu 2p3/2": {"r²SCAN": 932.8, "RPBE": 932.81, "PBEsol": 932.81}}, "clean_face's_work_function_eV": {"r²SCAN": 4.85, "RPBE": 4.61, "PBEsol": 4.92}, "work_function_with_the_species_in_r²SCAN_eV": 4.5}, "lines": [{"line": "Al 2p3/2", "atom": "Al1", "which_is": "Al in AlMe3, bonded to 3 C, and to 3 Cu of the surface", "atoms_like_it_with_itself": 1, "bond_lengths_ang": {"C": [1.98, 1.98, 2.12], "surface Cu": [2.52, 2.6, 2.62]}, "height_over_the_clean_face's_outermost_heavy_atom_ang": 2.2, "binding_energy_eV": {"r²SCAN": 72.28, "RPBE": 72.34, "PBEsol": 72.27}, "shifts": [{"from": "free AlMe3's Al bonded to 3 C", "eV": {"r²SCAN": -2.21, "RPBE": -2.33, "PBEsol": -2.12}, "initial-state_part_in_r²SCAN_eV": 0.72, "final-state_part_in_r²SCAN_eV": -2.93}], "in_r²SCAN": {"bader_charge_without_and_with_the_hole_e": [2.19, 1.69], "species'_gain_of_bader_electrons_with_the_hole": 1.1, "correction_for_the_hole's_images_already_included_eV": -0.02}}, {"line": "C 1s", "atom": "C2", "which_is": "C in AlMe3, bonded to 3 H and Al, and to Cu of the surface", "atoms_like_it_with_itself": 1, "bond_lengths_ang": {"H": [1.09, 1.09, 1.11], "Al": [2.12], "surface Cu": [2.18]}, "height_over_the_clean_face's_outermost_heavy_atom_ang": 2.3, "binding_energy_eV": {"r²SCAN": 283.43, "RPBE": 283.5, "PBEsol": 283.51}, "shifts": [{"from": "free AlMe3's C bonded to 3 H and Al", "eV": {"r²SCAN": -1.17, "RPBE": -1.33, "PBEsol": -1.11}, "initial-state_part_in_r²SCAN_eV": 1.77, "final-state_part_in_r²SCAN_eV": -2.94}], "in_r²SCAN": {"bader_charge_without_and_with_the_hole_e": [-0.65, -1.32], "species'_gain_of_bader_electrons_with_the_hole": 0.56, "correction_for_the_hole's_images_already_included_eV": -0.03}}, {"line": "C 1s", "atom": "C3", "which_is": "C in AlMe3, bonded to 3 H and Al", "atoms_like_it_with_itself": 2, "bond_lengths_ang": {"H": [1.09, 1.09, 1.1], "Al": [1.98]}, "height_over_the_clean_face's_outermost_heavy_atom_ang": 3.0, "binding_energy_eV": {"r²SCAN": 282.86, "RPBE": 282.96, "PBEsol": 282.93}, "shifts": [{"from": "free AlMe3's C bonded to 3 H and Al", "eV": {"r²SCAN": -1.74, "RPBE": -1.88, "PBEsol": -1.69}, "initial-state_part_in_r²SCAN_eV": 0.58, "final-state_part_in_r²SCAN_eV": -2.32}], "in_r²SCAN": {"bader_charge_without_and_with_the_hole_e": [-0.7, -1.37], "species'_gain_of_bader_electrons_with_the_hole": 0.45, "correction_for_the_hole's_images_already_included_eV": -0.1}}, {"line": "Cu 2p3/2", "atom": "Cu4", "which_is": "surface Cu bonded to 9 Cu, and to C and Al of the species", "atoms_like_it_with_itself": 1, "bond_lengths_ang": {"Cu": "2.55 to 2.66", "species C": [2.18], "species Al": [2.52]}, "height_over_the_clean_face's_outermost_heavy_atom_ang": 0.2, "binding_energy_eV": {"r²SCAN": 932.78, "RPBE": 932.79, "PBEsol": 932.8}, "shifts": [{"from": "the substrate's own line", "eV": {"r²SCAN": -0.02, "RPBE": -0.02, "PBEsol": -0.01}, "initial-state_part_in_r²SCAN_eV": 0.12, "final-state_part_in_r²SCAN_eV": -0.14}], "in_r²SCAN": {"bader_charge_without_and_with_the_hole_e": [0.02, 0.56], "correction_for_the_hole's_images_already_included_eV": 0.0}}, {"line": "Cu 2p3/2", "atom": "Cu5", "which_is": "surface Cu bonded to 9 Cu, and to Al of the species", "atoms_like_it_with_itself": 2, "bond_lengths_ang": {"Cu": "2.49 to 2.56", "species Al": [2.62]}, "height_over_the_clean_face's_outermost_heavy_atom_ang": 0.0, "binding_energy_eV": {"r²SCAN": 932.74, "RPBE": 932.74, "PBEsol": 932.73}, "shifts": [{"from": "the substrate's own line", "eV": {"r²SCAN": -0.07, "RPBE": -0.07, "PBEsol": -0.08}, "initial-state_part_in_r²SCAN_eV": -0.1, "final-state_part_in_r²SCAN_eV": 0.03}], "in_r²SCAN": {"bader_charge_without_and_with_the_hole_e": [-0.13, 0.38], "correction_for_the_hole's_images_already_included_eV": 0.0}}], "agreement_of_the_functionals": {"shifts_whose_sign_they_agree_on": 3, "shifts_whose_sign_they_disagree_on": 0, "other_shifts_within_0.1_eV_of_zero_in_one_or_more": 2, "their_mean_span": "0.13 eV, or 12% of the shifts' mean size"}, "clean_face's_top_atoms'_binding_energies_in_r²SCAN_eV": ["Cu bonded to 9 Cu, 0.0 Å deep: 932.48", "Cu bonded to 12 Cu, 2.0 Å deep: 932.77"], "structure": {"about": "In Å, with z along the outward normal. The atoms with lines are numbered, and the rest of the species and the slab's nearest atoms follow.", "cell_ang": [[10.07, 0.0, 0.0], [-5.035, 8.721, 0.0], [0.0, 0.0, 21.0]], "atoms": ["Al1 0.00 0.00 0.00", "C2 -0.05 -2.12 0.16", "C3 1.69 0.62 0.83", "Cu4 -0.03 -1.59 -1.96", "Cu5 -1.29 0.62 -2.19", "H -0.03 -1.68 1.18", "H 0.83 -2.77 0.16", "H -0.95 -2.72 0.16", "C -1.68 0.67 0.81", "H -1.59 0.49 1.89", "H -2.60 0.18 0.48", "H -1.81 1.75 0.68", "H 1.88 1.68 0.67", "H 1.57 0.48 1.92", "H 2.58 0.06 0.53", "Cu -2.53 1.32 -4.23", "Cu -1.26 -0.87 -4.19", "Cu -0.02 1.32 -4.23", "Cu -0.03 2.79 -2.19", "Cu -2.55 2.79 -2.20", "Cu 1.23 0.62 -2.21", "Cu -3.81 0.60 -2.21", "Cu 2.51 -1.58 -2.21", "Cu -1.31 -3.78 -2.22", "Cu 1.25 -3.78 -2.22", "Cu -2.57 -1.58 -2.21", "Cu -0.02 -3.01 -4.19", "Cu 1.22 -0.87 -4.19", "Cu -6.32 0.61 -2.21", "Cu -2.54 -5.93 -2.20", "Cu -1.27 3.50 -4.22", "Cu -3.79 -0.85 -4.23"]}, "run_times": ["the ground state of a slab in VASP, in PBEsol and then RPBE and then r²SCAN (77 atoms): 1,458 s on 16 vCPUs (AMD EPYC).", "a core hole of a slab in VASP, in PBEsol and then RPBE and then r²SCAN, 5 runs (77 atoms): 1,578 to 2,494 s each on 16 vCPUs (AMD EPYC)."]}